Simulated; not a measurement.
{"formula": "KLiCoO3", "space_group": "Cmcm", "property": "altermagnetism and spin splitting", "method": {"name": "r²SCAN+U (U = 2.3 eV on Co)", "program": "dft", "known_error": "Its classing of a given order agreed with a second analysis for all 137 antiferromagnets in our tests, so it is as sure as the calculated order and structure."}, "notes": ["The remaining notes are on the crystal's structure and ground state.", "In our tests on oxides, the gap in r²SCAN with a U missed measured ones by 0.5 eV on average, and was about as often too wide as too narrow.", "r²SCAN+U can choose the wrong magnetic order, or give one to a crystal that really has none."], "structure": {"cell": {"a": 5.369, "b": 9.958, "c": 5.286}, "sites": [["K", "4c", 0, 0.2344, 0.25], ["Li", "4c", 0, 0.9254, 0.25], ["Co", "4c", 0, 0.5525, 0.25], ["O", "4c", 0, 0.7294, 0.25], ["O", "8e", 0.2715, 0, 0]], "relaxed_in": "r²SCAN+U (U = 2.3 eV on Co)", "starting_structure": "a calculated one from the Alexandria database"}, "values": {"is_altermagnet": false, "largest_spin_moment_within_a_sphere_μB": 2.09}, "ground_state": {"method": "r²SCAN+U", "program": "dft", "energy_above_hull_meV_per_atom": 66, "magnetic_order": "antiferromagnetic"}, "notes_on_the_results": {"notes": ["In the calculated order, spins are opposed in all of the Co–Co pairs at 2.84 Å. The real crystal's pattern can be another.", "It isn't an altermagnet, since an inversion takes one spin's atoms to the other's, which makes the two spins' bands the same at every k-point. None of the orders that were searched is one."]}}